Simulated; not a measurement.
{"formula": "Hg2PaF7", "space_group": "Cc", "property": "electric field gradients and quadrupole couplings", "method": {"name": "r²SCAN+rVV10", "program": "dft", "known_error": "These runs use's own PAW data, which differ from the ground state's."}, "notes": ["The gradients are for atoms at rest. Vzz is the tensor's principal value of largest size. A coupling is the size of eQVzz/h, for the isotope's tabulated quadrupole moment Q (Stone, IAEA, INDC(NDS)-0833, 2021). A site's number counts its element's sites in the structure's order.", "Spin–orbit coupling is left out, which can move the gradients at and beside Hg and Pa. In our tests it moved some heavy elements' by next to nothing, and Bi's in Bi₂Se₃ by over half.", "The remaining notes are on the crystal's structure and ground state.", "Few compounds of Pa have been made, so a missing competing phase is likelier than usual.", "Where empty 5f levels set the gap, that in r²SCAN+rVV10 can be far narrower than a hybrid functional's, and we haven't tested it against measurement.", "With spin–orbit coupling a gap in r²SCAN+rVV10 is usually too narrow, so it needn't be nearer the real one than the gap without."], "caution": "Some of these results are doubtful; see the notes after them.", "structure": {"cell": {"a": 11.576, "b": 8.331, "c": 8.103, "beta": 127.46}, "sites": [["Hg", "4a", 0, 0.0094, 0], ["Hg", "4a", 0.227, 0.0399, 0.3721], ["Pa", "4a", 0.0963, 0.4872, 0.9384], ["F", "4a", 0.1248, 0.2631, 0.4857], ["F", "4a", 0.1942, 0.2668, 0.9632], ["F", "4a", 0.1996, 0.4198, 0.2797], ["F", "4a", 0.3458, 0.4704, 0.6691], ["F", "4a", 0.3773, 0.0971, 0.7066], ["F", "4a", 0.4433, 0.1824, 0.4094], ["F", "4a", 0.4869, 0.0945, 0.1022]], "relaxed_in": "r²SCAN+rVV10", "starting_structure": "a guess, made by putting other elements into another crystal's structure, and relaxing or resizing it with learned potentials"}, "values": {"sites": {"Hg1": {"Vzz_1e21_V_per_m2": -40.0, "asymmetry": 0.34, "Vzz_axis": "towards a neighbouring F", "isotope": "201Hg", "quadrupole_coupling_size_MHz": 374, "highest_NQR_line_MHz": 191}, "Hg2": {"Vzz_1e21_V_per_m2": -36.0, "asymmetry": 0.19, "Vzz_axis": "towards a neighbouring F", "isotope": "201Hg", "quadrupole_coupling_size_MHz": 337, "highest_NQR_line_MHz": 170}, "Pa": {"Vzz_1e21_V_per_m2": 38.9, "asymmetry": 0.95}, "F1": {"Vzz_1e21_V_per_m2": 4.49, "asymmetry": 0.39}, "F2": {"Vzz_1e21_V_per_m2": 4.0, "asymmetry": 0.49}, "F3": {"Vzz_1e21_V_per_m2": 4.39, "asymmetry": 0.23}, "F4": {"Vzz_1e21_V_per_m2": 9.95, "asymmetry": 0.47}, "F5": {"Vzz_1e21_V_per_m2": 8.16, "asymmetry": 0.21}, "F6": {"Vzz_1e21_V_per_m2": 3.09, "asymmetry": 0.95}, "F7": {"Vzz_1e21_V_per_m2": -4.46, "asymmetry": 0.95}}}, "ground_state": {"method": "r²SCAN+rVV10", "program": "dft", "energy_above_hull_meV_per_atom": 0, "magnetic_order": "none"}, "notes_on_the_results": {"notes": ["We haven't compared a gradient at Hg1 and Hg2 with measurement, so the known error doesn't cover it.", "Where the asymmetry is near 1, Vzz's sign and axis say little.", "The remaining notes are on the crystal's structure and ground state.", "The crystal's relaxation began in space group P1 with 20 atoms in the primitive cell, and ended within 0.03 Å of the higher symmetry of space group Cc."]}, "run_times": {"this_property": ["r²SCAN+rVV10 single point with electric field gradients (20 atoms, 150 k-points): 3.3 min on 4 vCPUs (Intel Xeon)."]}}